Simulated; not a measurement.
{"formula": "La2MnNi4Ge3", "space_group": "P-4m2", "property": "electric field gradients and quadrupole couplings", "method": {"name": "r²SCAN", "program": "our DFT code", "known_error": "In our tests on 74 crystals, none a known magnet or with a U, 83 quadrupole couplings lay typically 10% from the measured ones, but small ones can be far off, and in four salts with nearly degenerate d orbitals Fe's Mössbauer splittings were mostly 1.6 to 3 times too large."}, "notes": ["The gradients are for atoms at rest. Vzz is the tensor's principal value of largest size. A coupling is the size of eQVzz/h, for the isotope's tabulated quadrupole moment Q (Stone, IAEA, INDC(NDS)-0833, 2021). A site's number counts its element's sites in the structure's order.", "The gradients are those of the magnetic state, whose order, uneven filling of the orbitals or slight distortion can give a site a gradient or an asymmetry that the structure's symmetry forbids. Where it makes a site's atoms differ, the largest is given. An NQR line leaves out the hyperfine field of that order, which would split it.", "The remaining notes are on the crystal's structure and ground state.", "r²SCAN can give a metal moments that are too large, or that the real one lacks, and can choose the wrong order."], "caution": "Some of these results are doubtful; see the notes after them.", "values": {"sites": {"La": {"Vzz_1e21_V_per_m2": -4.4, "asymmetry": 0.72, "isotope": "139La", "quadrupole_coupling_size_MHz": 21.9, "highest_NQR_line_MHz": 4.44}, "Mn": {"Vzz_1e21_V_per_m2": 4.1, "asymmetry": 0.0, "Vzz_axis": "along c", "isotope": "55Mn", "quadrupole_coupling_size_MHz": 32.7, "highest_NQR_line_MHz": 9.81}, "Ni1": {"Vzz_1e21_V_per_m2": 0.24, "asymmetry": 0.0, "isotope": "61Ni", "quadrupole_coupling_size_MHz": 0.925, "highest_NQR_line_MHz": 0.462}, "Ni2": {"Vzz_1e21_V_per_m2": 1.2, "asymmetry": 0.0, "isotope": "61Ni", "quadrupole_coupling_size_MHz": 4.69, "highest_NQR_line_MHz": 2.34}, "Ni3": {"Vzz_1e21_V_per_m2": 5.53, "asymmetry": 0.66, "isotope": "61Ni", "quadrupole_coupling_size_MHz": 21.7, "highest_NQR_line_MHz": 11.6}, "Ge1": {"Vzz_1e21_V_per_m2": -1.82, "asymmetry": 0.0, "isotope": "73Ge", "quadrupole_coupling_size_MHz": 8.64, "highest_NQR_line_MHz": 1.44}, "Ge2": {"Vzz_1e21_V_per_m2": -1.04, "asymmetry": 0.62, "isotope": "73Ge", "quadrupole_coupling_size_MHz": 4.92, "highest_NQR_line_MHz": 0.795}}}, "structure": {"cell": {"a": 4.181, "c": 9.784}, "sites": [["La", "2g", 0, 0.5, 0.2553], ["Mn", "1a", 0, 0, 0], ["Ni", "1c", 0.5, 0.5, 0.5], ["Ni", "1d", 0, 0, 0.5], ["Ni", "2g", 0, 0.5, 0.8716], ["Ge", "1b", 0.5, 0.5, 0], ["Ge", "2g", 0, 0.5, 0.6233]], "relaxed_in": "r²SCAN", "starting_structure": "a calculated one from the Alexandria database"}, "ground_state": {"method": "r²SCAN", "program": "our DFT code", "energy_above_hull_meV_per_atom": 32, "magnetic_order": "antiferromagnetic"}, "notes_on_the_results": {"notes": ["By Löwdin's projections, Mn's d orbitals hold 5.54 electrons, and dxy + dx²−y² − (dxz + dyz)/2 − dz² is +0.03, with z along the axis of Vzz. These counts move charge from anions to cations, so they compare only between sites with like neighbours, and to about 0.03 electron. A positive imbalance makes Vzz more positive, but uneven p orbitals, which aren't counted, often outweigh it.", "The gradient at Ni1, Ni2 and Ni3 is less sure than the known error says. In our repeats of gradients over 0.3 × 10²¹ V/m² that passed our other checks, our DFT code's and VASP's sizes differed by over a quarter at 17 of 48 sites of Ni and 12 of 44 of Ir, against 4% of all others.", "At La, Ni1, Ni2, Ni3, Ge1 and Ge2, a coarser mesh of k-points may change the gradient by up to a quarter, or by 0.04 × 10²¹ V/m² where it is small."]}, "run_times": {"this_property": ["Our DFT code, r²SCAN single point with electric field gradients, 2 runs (20 atoms, spin-polarised): 1.8 min (288 k-points) and 3.3 min (576 k-points) on 16 vCPUs (Intel Xeon).", "Our DFT code, r²SCAN single point (20 atoms, 288 k-points, spin-polarised): 3.1 min on 16 vCPUs (Intel Xeon).", "Together these used 2.2 vCPU-hours."]}}